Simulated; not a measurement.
{"formula": "Mg2ZnBN3", "space_group": "P6_3/mmc", "property": "dielectric response", "method": {"name": "r²SCAN perturbation theory, at 0 K", "program": "dft", "known_error": "In our tests against measurements, in r²SCAN, electronic permittivities of main-group and closed-shell compounds were typically 4% too high (65 crystals), and static ones under 20 were 4% off (85, mostly measured at room temperature)."}, "notes": ["In our tests on crystals that have gaps under 1.5 eV and no Pb or Bi, the electronic permittivity was up to 40% off.", "The indices and the reflectance, at normal incidence, hold well below the gap and above the vibrations, and the polarisability is by Clausius and Mossotti's relation. A single permittivity is a mean over directions, and the single index and the reflectance follow from the mean electronic permittivity. The principal indices are listed lowest first, and the birefringence is their spread.", "Tensors have x along a and y in the plane of a and b, and a Born tensor is that of the atom at its site's listed position, with a row for each direction of the field. An element's sites are numbered in the structure's order.", "The listed frequencies are harmonic, at Γ and transverse, with each degenerate set given once. Stability away from Γ wasn't calculated.", "The remaining notes are on the crystal's structure and ground state.", "The gap in r²SCAN is typically 20 to 30% too narrow, by our tests."], "caution": "Some of these results are doubtful; see the notes after them.", "structure": {"cell": {"a": 3.444, "c": 16.479}, "sites": [["Mg", "4f", "1/3", "2/3", 0.1228], ["Zn", "2b", 0, 0, 0.25], ["B", "2a", 0, 0, 0], ["N", "2c", "1/3", "2/3", 0.25], ["N", "4e", 0, 0, 0.0811]], "relaxed_in": "r²SCAN", "starting_structure": "a calculated one, made by putting other elements into a structure from the Materials Project or the Crystallography Open Database and relaxing it with the learned potential PET-OMat"}, "values": {"static_permittivity": 8.38, "electronic_permittivity": 4.4, "ionic_permittivity": 3.98, "refractive_index": 2.1, "principal_refractive_indices": [2.08, 2.107, 2.107], "birefringence": 0.027, "reflectance_below_the_gap": 0.126, "electronic_polarisability_Å3_per_formula_unit": 10.7, "static_permittivity_tensor": [[7.83, 0, 0], [0, 7.83, 0], [0, 0, 9.49]], "electronic_permittivity_tensor": [[4.44, 0, 0], [0, 4.44, 0], [0, 0, 4.33]], "born_charges_e": [{"site": "Mg", "mean": 1.92, "tensor": [[1.81, 0, 0], [0, 1.81, 0], [0, 0, 2.15]]}, {"site": "Zn", "mean": 1.9, "tensor": [[2.23, 0, 0], [0, 2.23, 0], [0, 0, 1.26]]}, {"site": "B", "mean": 1.04, "tensor": [[0.16, 0, 0], [0, 0.16, 0], [0, 0, 2.79]]}, {"site": "N1", "mean": -2.55, "tensor": [[-2.85, 0, 0], [0, -2.85, 0], [0, 0, -1.96]]}, {"site": "N2", "mean": -2.11, "tensor": [[-1.57, 0, 0], [0, -1.57, 0], [0, 0, -3.2]]}], "infrared_active_frequencies_cm-1": [138, 172, 390, 396, 475, 561, 614, 1802], "permittivity_that_each_adds": [0.0, 0.67, 0.6, 0.79, 1.2, 0.35, 0.27, 0.1], "other_optical_frequencies_cm-1": [42, 102, 121, 129, 146, 197, 312, 396, 410, 435, 435, 475, 508, 614, 628, 1087, 1087, 1868], "highest_polar_longitudinal_frequency_cm-1": 1868}, "ground_state": {"method": "r²SCAN", "program": "dft", "energy_above_hull_meV_per_atom": 12, "magnetic_order": "none"}, "notes_on_the_results": {"notes": ["The k-mesh may be coarse for the vibrations. It wasn't refined further, since a small error in their forces would change the static permittivity by under 4%.", "The least direct gap is only 1.25 eV in r²SCAN, whose gaps are usually too narrow, so the electronic permittivity and the figures that grow with it may be too large. In our tests r²SCAN's ε∞ was 7% above measurement in GaAs, but 29% in Cu₂O, whose band edge has d states.", "Of the 3.98 that the ions add to the mean permittivity, 1.20 comes from the vibration at 475 cm⁻¹ (kinetic energy 85% N and 14% Zn), 0.79 from that at 396 cm⁻¹ (45% Mg, 32% B and 23% N) and 0.67 from that at 172 cm⁻¹ (58% Zn, 24% N and 10% Mg). The polar vibrations' mean frequency, weighted by what each adds and taken over inverse squares, is 319 cm⁻¹.", "The lowest optical vibration's kinetic energy is 48% Zn, 26% Mg and 26% N, and the highest one's 71% B and 29% N.", "The structure's symmetry forbids piezoelectricity."]}, "run_times": {"this_property": ["r²SCAN DFPT Γ-point phonons, permittivity and Born charges with their ground state (14 atoms, 162 k-points, 432-point k-mesh for the density and further k-points of its own for the field's response): 6 s on one H100 GPU."]}}